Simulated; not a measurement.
{"formula": "CsRb(ClO3)2", "space_group": "C2/c", "property": "relaxed structure and formation energy", "method": {"name": "r²SCAN", "program": "dft", "known_error": "On oxides and halides in our tests, it missed measured formation enthalpies by 0.07 eV per atom and volumes by 1% on average. Its competing phases and elements may have used any of our builds. Put on one zero, their energies agreed within 0.13 meV per atom in nine of ten, but about one magnetic run in fifty ended in another state."}, "notes": ["A learned potential took the relaxation's first steps, and DFT finished it. No distortion of lower symmetry was looked for, except any that an order of spins or orbitals brings, so the crystal may be unstable against one.", "The hull is built from a list of measured and predicted phases of these elements, in the same method. Most of those were relaxed by a learned potential and then loosely by DFT, which in a few left the potential's cell as it was.", "A label such as O1 counts that element's sites, in the structure's order.", "The formation energy is relative to bcc Cs, bcc Rb, Cl₂ molecules and O₂ molecules.", "Our list of phases has no other structure of this formula, so none was compared.", "The gap in r²SCAN is typically 20 to 30% too narrow, by our tests."], "values": {"formation_energy_eV_per_atom": -0.797, "energy_above_hull_meV_per_atom": 115, "cohesive_energy_eV_per_atom": 2.9, "band_gap_eV": 6.08, "gap_is_direct": false, "least_direct_gap_eV": 6.09, "density_g_per_cm3": 3.02, "volume_Å3_per_atom": 21.17, "magnetic_order": "none", "dimensions_of_bonding": 3, "is_polar": false, "nearest_neighbours_Å": {"Cl–O": 1.49, "Rb–O": 2.87, "Cs–O": 3.18}, "neighbours": {"Cs": "10 O at 3.18 to 3.35 Å", "Rb": "8 O at 2.87 to 3.12 Å", "Cl": "3 O at 1.49 Å", "O1": "1 Cl at 1.49 Å, 2 Rb at 2.87 and 3.05 Å and 1 Cs at 3.18 Å", "O2": "1 Cl at 1.49 Å, 1 Rb at 2.96 Å and 2 Cs at 3.30 and 3.33 Å", "O3": "1 Cl at 1.49 Å, 1 Rb at 3.12 Å and 2 Cs at 3.22 and 3.35 Å"}, "lowest_mixture_of_other_formulas": [{"formula": "O2", "space_group": "C2/m", "share_of_atoms": 0.6, "formation_energy_eV_per_atom": -0.028, "structure_is_from": "the Materials Project"}, {"formula": "CsCl", "space_group": "Pm-3m", "share_of_atoms": 0.2, "formation_energy_eV_per_atom": -2.248, "structure_is_from": "the Materials Project"}, {"formula": "RbCl", "space_group": "Fm-3m", "share_of_atoms": 0.2, "formation_energy_eV_per_atom": -2.225, "structure_is_from": "the Materials Project"}], "energy_above_that_mixture_meV_per_atom": 115}, "structure": {"cell": {"a": 9.434, "b": 12.001, "c": 7.869, "beta": 108.08}, "sites": [["Cs", "4e", 0, 0.1616, 0.25], ["Rb", "4e", 0, 0.5763, 0.25], ["Cl", "8f", 0.2008, 0.1211, 0.7708], ["O", "8f", 0.1377, 0.3759, 0.1223], ["O", "8f", 0.1653, 0.2296, 0.6756], ["O", "8f", 0.1848, 0.0329, 0.6326]], "relaxed_in": "r²SCAN", "before_relaxation": {"source": "a calculated one from the Alexandria database", "space_group": "C2/c", "cell": {"a": 9.836, "b": 12.145, "c": 8.017, "beta": 108.8}, "sites": [["Cs", "4e", 0, 0.1633, 0.25], ["Rb", "4e", 0, 0.5814, 0.25], ["Cl", "8f", 0.2101, 0.1202, 0.7775], ["O", "8f", 0.1301, 0.3797, 0.1265], ["O", "8f", 0.1734, 0.2284, 0.6823], ["O", "8f", 0.1813, 0.0304, 0.6413]]}}, "notes_on_the_results": {"notes": ["No moments survive from a start with parallel spins.", "The band gap is indirect, from the zone-boundary point k = (0, 1, 0) to Γ. The least direct gap lies at the zone-boundary point k = (0, 1, 0). Here k is in the reciprocal axes of the conventional cell."]}, "run_times": {"relaxation_and_ground_state": ["The learned potential PET-MAD, first guess at the structure, which DFT may not use (20 atoms): 13 s on 4 vCPUs (AMD EPYC).", "r²SCAN single point (20 atoms, 3×3×3 k-mesh, spin-polarised): 14 s on 4 vCPUs (Intel Xeon).", "r²SCAN single point (20 atoms, 96 k-points): 27 s on 16 vCPUs (Intel Xeon).", "r²SCAN relaxation (20 atoms, 3×3×3 k-mesh, 8 steps): 25 s on 16 vCPUs (Intel Xeon).", "r²SCAN single point with band energies (20 atoms, 3×3×3 k-mesh, bands at 74 k-points): 18 s on 16 vCPUs (Intel Xeon).", "r²SCAN single point with band energies (20 atoms, 3×3×3 k-mesh, bands at 10 k-points): 11 s on 4 vCPUs (Intel Xeon).", "Together these used 21 vCPU-minutes."]}}